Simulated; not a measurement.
{"formula": "Mo2Pt", "space_group": "I4_1/amd", "property": "optical response and colour of a metal", "method": {"name": "r²SCAN", "program": "dft", "known_error": "In our tests on 21 metals, its reflectance near 633 nm missed the measured one by 4 percentage points in the median, but by 19 to 28 in copper, TiN and AuAl₂, and in an earlier test by 38 in VN."}, "notes": ["The spectrum is that of independent particles, without local fields or spin–orbit coupling. The free electrons' damping isn't calculated, but taken as 0.1 eV. The transitions between bands are smeared by 0.1 eV, and their lifetimes, which would smooth peaks and dips, are left out.", "A reflectance is a flat surface's at normal incidence, and the colour is that of its mirror reflection in daylight. They and ε are means over polarisations. The film is free-standing and has that mean ε, and the sunlight is AM1.5G. The sphere is far smaller than the wavelength, and a value for a range is a mean over photon energy.", "The lowest plasmon is taken as the first energy at which ε₁ rises through zero with an ε₂ under 2, or under 5 if that zero is sharp. The strongest peak of energy loss can lie far higher. Over 8 eV ε₁ often grazes zero, so the plasmon can be many eV wide, and another zero could have counted. Its energy hasn't been tested against measurement."], "structure": {"origin_choice": 2, "cell": {"a": 3.95, "c": 23.555}, "sites": [["Mo", "8e", 0, 0.25, 0.1241], ["Mo", "8e", 0, 0.25, 0.7927], ["Pt", "8e", 0, 0.25, 0.2907]], "relaxed_in": "r²SCAN", "starting_structure": "a calculated one from the Alexandria database"}, "values": {"unscreened_plasma_energy_of_free_electrons_eV": 4.85, "least_unscreened_plasma_energy_over_polarisations_eV": 3.71, "polarisation_of_plasmon_and_onset": "across c", "lowest_plasmon_eV": 13.23, "interband_onset_eV": null, "reflectance_percent": {"450 nm": 61, "550 nm": 63, "633 nm": 67, "650 nm": 68}, "permittivity_at_633_nm": {"ε1": -10, "ε2": 32}, "interband_ε2": {"0.5 eV": 161, "0.75 eV": 83, "1 eV": 59, "1.25 eV": 51, "1.5 eV": 44, "2 eV": 31, "3 eV": 23, "5 eV": 12}, "plasmonic_quality_−ε1/ε2_at_633_nm": 0.32, "colour_CIELAB": {"L*": 84, "a*": 2, "b*": 2, "C*": 2}, "sunlight_absorbed_by_an_opaque_piece_percent": 30, "daylight_through_a_10_nm_film_percent": 14, "width_of_hyperbolic_range_eV": 0.0, "absorption_of_a_small_sphere_in_water_um2_per_um3": {"400 to 700 nm": 9.6, "700 to 1350 nm": 2.8}, "mean_interband_ε2_from_800_to_2500_nm": 71}, "ground_state": {"method": "r²SCAN", "program": "dft", "energy_above_hull_meV_per_atom": 90, "magnetic_order": "none"}, "notes_on_the_results": {"notes": ["The free electrons' plasma energy is 4.85 eV (5.3 across c and 3.7 along c). The plasmon is given for light polarised across c, where the crystal conducts best. With the transitions between bands, the lowest plasmon lies at 13.23 eV, where that polarisation's ε₁ rises through zero and ε₂, with the free electrons' part, is 1.8.", "For light polarised across c, the ε₂ of the transitions between bands is already over 1 at 0.3 eV, the lowest energy that is looked at, so no onset is given. A clear window, in which it stays under 1 just above the plasmon, is looked for only where the plasmon lies under 5 eV.", "The absorption of a small sphere of it in water has no strong, clear peak between 0.5 and 5 eV, but rises to 40 μm² per μm³ by 5 eV. The sphere's plasmon needs ε₁ near −3.5 and a small ε₂."]}, "run_times": {"this_property": ["r²SCAN single point with independent-particle optics (12 atoms, 324 k-points, 162-point k-mesh for the optics, 212 bands, k·p interpolation between the k-points): 3.2 min on 4 vCPUs (Intel Xeon)."]}}